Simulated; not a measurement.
{"material": "amorphous Ni₈₁Zr₁₉", "nominal_atomic_percent": {"Ni": 81.0, "Zr": 19.0}, "how_its_cells_were_made": "The learned potential PET-MAD-S 1.6 cooled 6 melts of about 100 atoms (starting temperature 1700 to 1900 K) at 13 to 15 K/ps, with its pressure corrected to DFT's, to 45% of their starting temperature, and then to 300 K in a few ps. VASP, in r²SCAN at one k-point, with collinear spin from a ferromagnetic start, then relaxed each glass's atoms and volume at 0 K. So fast a quench leaves more disorder than a real glass has, and the composition may really crystallise or unmix.", "cell": "Number 5 of 6. One cell's values scatter about the glass's.", "atoms_in_the_cell": {"Ni": 81, "Zr": 19}, "structure": {"method": "A learned potential's quench, relaxed in r²SCAN by VASP.", "cubic_cell_side_angstrom": 10.788, "positions_angstrom": {"Ni": [[10.72, 4.33, 4.38], [10.24, 9.5, 7.4], [3.61, 4.74, 9.66], [2.69, 6.09, 7.51], [0.96, 2.02, 5.1], [4.81, 7.06, 9.67], [6.18, 0.78, 9.0], [0.74, 8.58, 10.06], [9.92, 5.65, 8.14], [6.1, 4.75, 10.31], [2.26, 2.58, 10.56], [10.53, 8.43, 5.29], [0.27, 3.67, 6.71], [7.62, 5.63, 8.17], [5.58, 9.35, 9.6], [5.81, 6.18, 3.64], [3.48, 2.55, 5.05], [2.45, 0.49, 1.8], [4.3, 3.38, 0.86], [8.94, 2.05, 0.77], [9.02, 3.37, 7.88], [2.7, 0.52, 4.21], [3.16, 3.69, 7.3], [4.49, 2.64, 9.31], [10.25, 2.45, 2.84], [0.41, 1.33, 0.99], [1.95, 7.78, 5.94], [10.14, 8.44, 2.74], [1.14, 7.31, 1.39], [4.24, 6.78, 5.45], [3.74, 9.12, 5.07], [6.65, 2.36, 10.67], [6.37, 0.1, 2.66], [0.42, 5.21, 2.28], [0.08, 3.65, 0.66], [6.07, 2.41, 4.51], [8.76, 7.4, 6.6], [7.62, 8.17, 2.25], [2.13, 4.99, 0.71], [4.41, 1.71, 2.87], [7.37, 10.69, 0.28], [1.19, 10.32, 5.8], [9.01, 4.27, 2.31], [8.02, 9.67, 6.54], [5.07, 4.46, 5.37], [10.76, 6.33, 10.3], [9.76, 0.09, 5.3], [9.35, 8.74, 0.52], [7.17, 5.66, 1.72], [0.67, 9.79, 1.27], [8.97, 5.0, 6.08], [8.4, 1.56, 9.28], [2.66, 5.96, 2.87], [6.59, 7.86, 7.74], [0.7, 6.73, 3.94], [4.37, 4.14, 3.23], [0.23, 6.13, 6.13], [7.81, 9.77, 8.83], [9.36, 6.51, 1.35], [5.74, 10.14, 7.08], [1.72, 9.77, 8.15], [9.31, 7.84, 8.96], [3.86, 0.1, 8.82], [6.75, 3.23, 8.57], [0.76, 7.44, 8.02], [4.23, 7.79, 2.97], [3.39, 0.08, 6.49], [10.16, 1.26, 7.32], [7.38, 0.4, 4.82], [5.04, 0.31, 4.76], [7.31, 4.46, 4.14], [5.63, 8.94, 1.23], [10.7, 2.31, 9.5], [4.18, 10.05, 2.75], [0.47, 0.34, 3.4], [7.06, 3.7, 6.38], [6.79, 6.17, 5.86], [1.91, 0.21, 10.23], [8.55, 9.13, 4.31], [7.69, 1.25, 7.06], [2.37, 6.82, 9.86]], "Zr": [[2.35, 4.92, 5.18], [6.19, 8.58, 4.76], [5.18, 5.34, 7.75], [8.97, 2.51, 5.04], [3.86, 8.44, 7.68], [8.91, 0.0, 2.38], [8.86, 6.47, 3.95], [2.06, 2.97, 2.56], [5.14, 1.95, 6.92], [1.15, 4.51, 9.02], [8.67, 4.38, 10.35], [6.73, 2.97, 2.16], [3.16, 8.85, 0.29], [1.85, 1.59, 7.79], [1.86, 8.9, 3.44], [4.6, 5.96, 1.21], [10.08, 10.62, 9.78], [4.71, 0.76, 0.46], [7.27, 7.42, 10.39]]}}, "density": {"method": "The volume that VASP's r²SCAN gave after the learned potential's quench.", "known_error": "Against 31 measured amorphous metals it was 3% high on average, and its root-mean-square error in a change was 9%.", "g_per_cm3": 8.58}}